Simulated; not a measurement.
{"material": "amorphous SiO₂/largely crystalline HfO₂ with an oxide layer of 50% Ac and 50% Ce, at 3.6×10¹⁴ cations/cm²", "family": "thinner and thicker dipole layers between amorphous silica and largely crystalline hafnia", "design": {"dopant": "Ce", "codopant": "Ac", "share": 50, "cations": 4}, "added_cations_1e14_per_cm2": {"Ac": 1.81, "Ce": 1.81}, "method": "Learned potentials made this structure. NEP89 quenched the two films, and PET-MAD relaxed them, and then, with every mass set to 25 u, melted the middle of the stack at 5000 K, held it at 3200 K for 4.5 ps, cooled it to 1400 K in 9 ps and then to 100 K, and relaxed it. r²SCAN at 500 eV (PAW, Γ point, dipole correction) then relaxed it for up to 12 steps, towards 0.12 eV/Å. Atoms tagged 0 stayed where the potentials put them, and those tagged 2 moved as one body. The undoped stacks' and crystalline oxides' values were calculated beforehand in the DFT code, with the same PAW files. A threshold shift is the vacuum step of a blank, which is the same stack with a layer of HfO₂, less this stack's. The blank's layer has as many cations as this one. What HSE06 adds to the blank is taken from a blank with eight. No cell was tested for whether bonds still join the silica to the hafnia.", "check_against_measurements": "At this dose the method failed its check. With La, Al and Y, mean shifts from the blank were 0.165 V off, where predicting no shift gives 0.166, though the three came out in the measured order. From the stack with no layer, which wasn't the check's zero, they were 0.05 V off. The measured values were interpolated or scaled from other doses, and the other elements and quantities are unchecked at this one. No measured shift was compared for Ac. No measured shift was compared for Ce.", "limits": "There is no silicon channel, gate metal or fixed charge, and the layer was put at the interface by hand. The potentials have no explicit long-range electrostatics. PET-MAD's energies favour large dipoles more than r²SCAN's do, so it probably exaggerates differences between layers. The slab's free faces can set its gap. The melt's height is fixed by an assumed volume for each oxide, which the added thickness mostly repeats.", "note": "This is one small glass. Its step scatters from glass to glass by 0.6 to 1.2 V, depending on the layer, so only the mean of many is a prediction. A state's shares are as the DFT code divides it among the atoms, and another division would give other shares.", "zero_of_the_shifts": "The blank only adds HfO₂ to HfO₂, which should shift nothing, yet its vacuum step lies 0.21 ± 0.05 V from that of the stack with no layer, for an unknown cause. So the zero of these shifts is unsure by about that much, and those from the blank were mostly more negative than the measured ones.", "threshold_shift_of_all_cells_V": {"mean": -0.385, "standard_error": 0.079, "cells": 124, "mean_from_the_stack_with_no_layer": -0.179}, "r2SCAN": {"vacuum_step_hafnia_less_silica_eV": -2.056, "slab_gap_eV": 1.452, "highest_filled_state_shares": {"O": 0.94, "Si": 0.05, "Hf": 0.0, "Ce": 0.01, "Ac": 0.01}, "lowest_empty_state_shares": {"O": 0.04, "Si": 0.0, "Hf": 0.0, "Ce": 0.96, "Ac": 0.0}, "threshold_shift_V": 1.392, "largest_force_left_eV_per_angstrom": 0.29, "dopants": {"Ac": {"effective_coordination_number": 6.52, "oxygen_bond_angstrom": 2.54, "share_of_its_oxygens_on_Si": 0.31, "share_of_its_oxygens_on_Hf": 0.69}, "Ce": {"effective_coordination_number": 5.37, "oxygen_bond_angstrom": 2.272, "share_of_its_oxygens_on_Si": 0.25, "share_of_its_oxygens_on_Hf": 0.83}}, "Si_O_Si_bridges": 44, "oxygens_on_one_Si": 8, "O_O_bonds": 0}, "structure_from_the_learned_potentials": {"cell_angstrom": [10.5, 10.5, 28.0], "elements": "O Si Si O Si Si O O O O O O O O Si Si O Si O O Si O Si O O O O O O O O O Si Si Si Si O Si O O O O O O O O O Si Si Si O O Si O Si Si Si O O Si O Si O O O O O O O O Si O O O O Hf O Hf Hf O O Hf O O Hf O O O O O O O O O Hf O O O O Hf Hf O Hf Hf Hf O O Hf O Hf O O Hf Hf Hf O Hf O Hf Hf O Hf O O O O O O O O O O O O Hf O O Hf O O Hf Hf O O O O Ce O O O O Ac O Ce Ac", "tags": "00111101010010011110101010000111100000111001111110000100010111100000100121211221211121122222111212121221122221222221121211111112212111122221121211111111111", "positions_angstrom": [[3.792, 8.636, 7.789], [7.759, 6.128, 6.056], [9.702, 1.258, 9.653], [5.62, 6.77, 12.75], [10.498, 8.75, 9.061], [2.219, 9.235, 11.072], [2.529, 9.743, 5.86], [4.179, 4.817, 9.937], [0.84, 8.974, 7.664], [9.573, 7.43, 9.011], [9.82, 1.981, 8.192], [0.315, 0.647, 6.172], [1.039, 8.498, 10.268], [5.934, 2.507, 5.766], [5.158, 8.145, 8.531], [7.154, 7.318, 12.733], [8.541, 3.741, 12.212], [3.222, 0.91, 9.219], [7.366, 7.225, 14.364], [5.305, 6.587, 8.148], [1.679, 1.614, 11.554], [7.894, 6.068, 7.667], [5.317, 3.992, 10.75], [7.062, 10.428, 5.72], [6.048, 2.759, 10.021], [6.581, 5.103, 5.608], [7.075, 1.338, 7.918], [5.059, 8.904, 5.483], [7.426, 7.683, 5.647], [5.265, 8.319, 10.131], [5.027, 9.952, 12.447], [6.294, 0.151, 10.209], [8.107, 5.004, 11.319], [0.003, 4.905, 6.195], [1.467, 10.311, 6.945], [2.9, 5.617, 5.989], [6.392, 8.9, 7.788], [5.436, 4.038, 6.074], [8.33, 6.393, 12.1], [4.683, 1.953, 14.442], [8.434, 1.636, 10.632], [0.161, 3.307, 6.042], [8.515, 2.015, 5.869], [6.543, 5.011, 10.957], [1.629, 10.475, 11.986], [0.421, 1.797, 10.554], [2.908, 1.906, 10.486], [8.313, 2.126, 12.208], [6.087, 1.385, 9.197], [7.073, 1.446, 6.3], [10.377, 5.223, 7.794], [4.625, 1.343, 8.498], [3.629, 8.592, 6.154], [8.951, 4.984, 9.948], [6.535, 8.962, 6.149], [9.963, 1.967, 6.572], [4.356, 5.309, 8.413], [1.595, 2.242, 13.005], [9.2, 5.596, 5.474], [5.53, 2.915, 13.423], [3.2, 9.963, 9.991], [5.884, 9.426, 11.184], [9.7, 10.142, 9.39], [1.372, 5.433, 5.521], [4.016, 4.548, 5.402], [2.956, 5.472, 7.615], [5.168, 4.098, 7.689], [2.117, 0.875, 8.019], [6.779, 1.957, 12.887], [3.246, 7.139, 5.582], [9.157, 5.873, 8.647], [9.3, 1.367, 13.189], [4.428, 7.718, 22.598], [5.992, 4.174, 14.331], [0.93, 0.032, 22.553], [6.228, 0.25, 18.418], [4.426, 4.159, 18.87], [0.93, 3.912, 21.063], [4.43, 9.164, 21.076], [3.508, 5.942, 14.433], [6.182, 5.327, 20.581], [2.862, 5.421, 18.482], [7.819, 6.598, 18.4], [2.824, 9.543, 16.983], [4.429, 3.911, 21.065], [10.282, 6.948, 17.392], [2.215, 1.59, 16.661], [6.182, 0.077, 20.591], [0.929, 5.278, 22.538], [7.927, 0.032, 22.552], [7.932, 5.279, 22.538], [2.68, 5.326, 20.582], [7.905, 4.112, 18.951], [1.287, 8.486, 14.911], [2.645, 0.386, 18.454], [7.927, 2.474, 22.594], [2.814, 8.161, 12.095], [7.927, 7.719, 22.596], [6.294, 4.056, 16.982], [6.179, 6.574, 22.168], [1.086, 8.391, 16.96], [4.428, 2.472, 22.596], [0.93, 9.166, 21.078], [7.954, 2.835, 17.287], [0.865, 2.972, 17.392], [2.68, 2.797, 20.78], [9.68, 8.051, 20.786], [7.93, 9.165, 21.077], [9.678, 0.078, 20.596], [6.135, 5.493, 18.423], [6.179, 8.051, 20.785], [2.679, 0.078, 20.593], [9.679, 6.572, 22.168], [9.678, 1.33, 22.177], [2.679, 6.574, 22.168], [0.887, 1.577, 18.847], [9.502, 5.509, 18.503], [0.93, 2.474, 22.592], [9.689, 0.281, 18.444], [6.179, 1.326, 22.175], [4.413, 1.417, 18.336], [2.915, 7.736, 14.0], [4.508, 6.71, 18.791], [2.579, 4.124, 16.939], [0.938, 4.449, 18.912], [5.996, 9.414, 16.924], [7.712, 9.995, 14.778], [9.678, 2.799, 20.782], [4.434, 0.03, 22.55], [9.747, 1.741, 16.771], [4.43, 5.278, 22.538], [6.446, 1.499, 16.668], [4.441, 9.455, 18.966], [7.971, 1.48, 18.726], [4.382, 8.162, 17.305], [9.68, 5.326, 20.58], [6.178, 2.798, 20.782], [7.928, 3.913, 21.063], [2.68, 8.052, 20.786], [5.748, 6.64, 16.608], [5.478, 6.076, 14.623], [2.679, 1.329, 22.176], [8.0, 9.501, 18.831], [0.93, 7.718, 22.597], [9.612, 4.185, 16.992], [4.708, 3.478, 12.156], [4.433, 2.796, 16.632], [2.571, 6.981, 17.222], [4.453, 8.407, 15.04], [10.008, 9.687, 16.721], [0.951, 9.433, 18.872], [8.075, 8.151, 16.48], [7.194, 8.738, 11.934], [5.884, 10.367, 14.457], [0.522, 0.673, 14.453]]}, "structure_after_r2SCAN": {"cell_angstrom": [10.5, 10.5, 28.0], "elements": "O Si Si O Si Si O O O O O O O O Si Si O Si O O Si O Si O O O O O O O O O Si Si Si Si O Si O O O O O O O O O Si Si Si O O Si O Si Si Si O O Si O Si O O O O O O O O Si O O O O Hf O Hf Hf O O Hf O O Hf O O O O O O O O O Hf O O O O Hf Hf O Hf Hf Hf O O Hf O Hf O O Hf Hf Hf O Hf O Hf Hf O Hf O O O O O O O O O O O O Hf O O Hf O O Hf Hf O O O O Ce O O O O Ac O Ce Ac", "tags": "00111101010010011110101010000111100000111001111110000100010111100000100121211221211121122222111212121221122221222221121211111112212111122221121211111111111", "positions_angstrom": [[3.792, 8.636, 7.789], [7.759, 6.128, 6.056], [9.738, 1.249, 9.626], [5.887, 7.069, 12.738], [10.481, 8.756, 9.052], [2.268, 9.226, 11.003], [2.529, 9.743, 5.86], [4.202, 4.852, 9.958], [0.84, 8.974, 7.664], [9.577, 7.417, 9.036], [9.82, 1.981, 8.192], [0.315, 0.647, 6.172], [1.02, 8.55, 10.264], [5.934, 2.507, 5.766], [5.158, 8.145, 8.531], [7.45, 7.542, 12.595], [8.665, 3.906, 12.212], [3.236, 0.913, 9.189], [7.863, 7.357, 14.16], [5.305, 6.587, 8.148], [1.768, 1.624, 11.503], [7.894, 6.068, 7.667], [5.317, 4.012, 10.784], [7.062, 10.428, 5.72], [6.063, 2.858, 9.961], [6.581, 5.103, 5.608], [7.075, 1.338, 7.918], [5.059, 8.904, 5.483], [7.426, 7.683, 5.647], [5.379, 8.36, 10.127], [5.071, 9.785, 12.518], [6.249, 0.289, 10.281], [8.124, 5.082, 11.259], [0.003, 4.905, 6.195], [1.467, 10.311, 6.945], [2.9, 5.617, 5.989], [6.392, 8.9, 7.788], [5.436, 4.038, 6.074], [8.45, 6.573, 11.782], [5.185, 1.862, 14.515], [8.486, 1.776, 10.543], [0.161, 3.307, 6.042], [8.515, 2.015, 5.869], [6.525, 5.026, 11.131], [1.764, 10.48, 11.95], [0.492, 1.71, 10.511], [2.972, 1.933, 10.433], [8.466, 2.288, 12.102], [6.081, 1.457, 9.184], [7.073, 1.446, 6.3], [10.377, 5.223, 7.794], [4.625, 1.343, 8.498], [3.629, 8.592, 6.154], [8.859, 4.89, 9.851], [6.535, 8.962, 6.149], [9.963, 1.967, 6.572], [4.356, 5.309, 8.413], [1.744, 2.306, 12.918], [9.2, 5.596, 5.474], [5.697, 2.931, 13.394], [3.25, 9.962, 9.933], [5.942, 9.492, 11.174], [9.652, 10.134, 9.368], [1.372, 5.433, 5.521], [4.016, 4.548, 5.402], [2.956, 5.472, 7.615], [5.168, 4.098, 7.689], [2.117, 0.875, 8.019], [6.944, 2.066, 12.754], [3.246, 7.139, 5.582], [9.157, 5.873, 8.647], [9.434, 1.517, 13.059], [5.39, 7.974, 22.451], [6.078, 4.23, 14.312], [1.892, 0.288, 22.406], [7.202, 0.468, 18.276], [5.392, 4.376, 18.714], [1.892, 4.168, 20.916], [5.392, 9.42, 20.929], [4.077, 6.492, 14.494], [7.144, 5.583, 20.434], [3.812, 5.668, 18.353], [8.751, 6.793, 18.236], [3.761, 9.807, 16.88], [5.391, 4.167, 20.918], [11.211, 7.179, 17.212], [3.309, 1.9, 16.688], [7.143, 0.333, 20.444], [1.891, 5.534, 22.391], [8.889, 0.287, 22.405], [8.894, 5.535, 22.391], [3.642, 5.582, 20.435], [8.865, 4.333, 18.803], [2.275, 8.892, 14.754], [3.603, 0.638, 18.338], [8.889, 2.73, 22.447], [2.96, 8.103, 11.891], [8.889, 7.974, 22.449], [7.283, 4.295, 16.788], [7.14, 6.83, 22.021], [2.037, 8.65, 16.752], [5.389, 2.728, 22.449], [1.892, 9.422, 20.931], [8.906, 3.07, 17.133], [1.834, 3.197, 17.231], [3.642, 3.053, 20.634], [10.642, 8.307, 20.639], [8.891, 9.421, 20.93], [10.64, 0.334, 20.449], [7.071, 5.704, 18.28], [7.14, 8.307, 20.638], [3.64, 0.334, 20.446], [10.64, 6.828, 22.021], [10.64, 1.586, 22.03], [3.641, 6.829, 22.021], [1.799, 1.828, 18.692], [10.471, 5.74, 18.337], [1.891, 2.73, 22.445], [10.628, 0.478, 18.296], [7.14, 1.582, 22.028], [5.422, 1.634, 18.275], [3.856, 8.257, 13.636], [5.465, 6.936, 18.7], [3.55, 4.412, 16.789], [1.891, 4.676, 18.756], [6.955, 9.616, 16.801], [8.62, 10.043, 14.637], [10.64, 3.055, 20.635], [5.395, 0.286, 22.403], [10.693, 1.943, 16.607], [5.392, 5.533, 22.391], [7.378, 1.706, 16.491], [5.405, 9.685, 18.839], [8.919, 1.706, 18.563], [5.282, 8.408, 17.207], [10.642, 5.582, 20.433], [7.139, 3.054, 20.634], [8.89, 4.169, 20.916], [3.642, 8.308, 20.639], [6.548, 6.799, 16.494], [5.987, 6.241, 14.602], [3.641, 1.584, 22.028], [8.952, 9.715, 18.703], [1.891, 7.974, 22.45], [10.554, 4.402, 16.844], [4.744, 3.425, 12.189], [5.361, 3.012, 16.573], [3.46, 7.278, 17.239], [5.38, 8.74, 15.015], [10.86, 9.848, 16.592], [1.886, 9.69, 18.718], [8.954, 8.219, 16.287], [7.386, 9.008, 11.885], [6.716, 10.488, 14.463], [0.646, 0.653, 14.319]]}, "run_times": ["melt and quench of 2 cells with the learned potential PET-MAD, 64 runs (155 atoms): 1,849 to 4,348 s each on 4 vCPUs (AMD EPYC, Intel Xeon).", "r²SCAN relaxation, 128 runs (155 atoms): 403 to 8,822 s each on 16 vCPUs (AMD EPYC, Intel Xeon).", "HSE06 single point, 4 runs (155 atoms): 722 to 1,228 s each on 16 vCPUs (AMD EPYC, Intel Xeon)."]}